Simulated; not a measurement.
{"formula": "Rb2Cd2PoO6", "space_group": "C2/m", "property": "orbital make-up of the electronic states", "method": {"name": "r²SCAN, with Löwdin's projections of the states", "program": "our DFT code", "known_error": "In our tests on 61 crystals, our DFT code and VASP agreed within 0.05 eV on a centre and 1 point on a share nine times in ten, but another choice of orbitals often changes a share by 10 to 60% of itself, and typically moves a centre by 0.1 eV, or by 0.3 for an early metal's d and 0.7 for a metal's p."}, "notes": ["Our DFT code projects the states on free atoms' orbitals, made orthogonal by Löwdin's method, and our own script averages over energy, so counts and shares are approximate.", "A shell's centre is the mean energy of the middle 80% of its filled states, over all its element's atoms, and its marks are the means around their 10% and 90% points. Its count includes its share of the bonds, so a formally empty shell has one too.", "What a shell has below the lowest energy that is counted, as in the 2s bands of N, O and F, is left out, so its count can be short.", "In our tests against measurement (in arXiv:1505.05245 and arXiv:2007.11150), r²SCAN put the d states of Zn and Cd 1.6 to 3.2 eV too high.", "Energies are from the valence-band top, and states are counted down to −12 eV, or −17 for Rb 4p and Cd 4d. A shell may have gaps between its marks, so its centre is a mean and needn't be a level. Weight in a distant band can pull a mark far out, and the centre too.", "The shares of the highest filled and the lowest empty state are means over any states that are degenerate with them. Those within 0.3 eV can differ, since a flatter band nearby can outweigh that state.", "These states are calculated without spin–orbit coupling, which would split Po 6p and Rb 4p.", "The remaining notes are on the crystal's structure and ground state.", "Nearly all the compounds of Po from which the hull is built are copies of like elements' compounds, so a missing competing phase is likelier than usual.", "The gap of an oxide of Zn, Cd, In or tetravalent Sn in r²SCAN is often half the real one."], "caution": "Some of these results are doubtful; see the notes after them.", "structure": {"cell": {"a": 5.892, "b": 9.971, "c": 6.909, "beta": 108.87}, "sites": [["Rb", "4g", 0, 0.1767, 0], ["Cd", "4h", 0, 0.3356, 0.5], ["Po", "2c", 0, 0, 0.5], ["O", "4i", 0.2304, 0, 0.3282], ["O", "8j", 0.2108, 0.1507, 0.675]], "relaxed_in": "r²SCAN", "starting_structure": "a guess, made by putting other elements into another crystal's structure, with its cell estimated from like compounds, by learned potentials and a fit to DFT's volumes"}, "values": {"filled_shells": {"Rb 4p": {"electrons_per_atom": 6.0, "centre_eV": -9.66, "lower_mark_eV": -10.4, "upper_mark_eV": -9.2}, "Cd 4d": {"electrons_per_atom": 10.0, "centre_eV": -6.32, "lower_mark_eV": -6.7, "upper_mark_eV": -5.0}, "Po 6p": {"electrons_per_atom": 1.4, "centre_eV": -4.11, "lower_mark_eV": -5.8, "upper_mark_eV": -3.4}, "O 2p": {"electrons_per_atom": 5.1, "centre_eV": -1.83, "lower_mark_eV": -4.7, "upper_mark_eV": -0.3}}, "shares_within_0.3_eV_of_the_valence_band_top_percent": {"O 2p": 91, "Cd 4d": 7, "the rest": 2}, "shares_within_0.3_eV_of_the_conduction_band_bottom_percent": {"O 2p": 49, "Cd 4d": 1, "the rest": 50}, "shares_of_the_highest_filled_state_percent": {"O 2p": 92, "Cd 4d": 7, "the rest": 1}, "shares_of_the_lowest_empty_state_percent": {"O 2p": 43, "Cd 4d": 1, "the rest": 56}}, "ground_state": {"method": "r²SCAN", "program": "our DFT code", "energy_above_hull_meV_per_atom": 0, "magnetic_order": "none"}, "notes_on_the_results": {"notes": ["The highest energy at which Rb 4p holds most of the states is −9.09 eV, and the next band begins 2.30 eV above that.", "The rest of the states lies in shells that aren't named, such as most elements' outer s, or in no orbital, as between the atoms. At the conduction-band bottom it is so large that the named shells are a poor description. Most metals' empty p shells aren't projected on, so their neighbours' counts and shares take in part of that weight."]}, "run_times": {"this_property": ["Our DFT code, r²SCAN single point with density of states (11 atoms, 100 k-points, 1,296-point k-mesh for the density of states): 32 s on 16 vCPUs (Intel Xeon)."]}}